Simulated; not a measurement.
{"series": "Core levels of the products of the adsorption of SiH2Cl2 on the bare (100) faces of group IV", "what_changes": "the crystal", "about": "These values are gathered from the members' own records, and the series may have further members that aren't given here. A pair of members is compared in the methods that have both. The methods disagree on it if two put it in opposite orders, each by more than any stated margin, and it's otherwise too close to tell if one is within that margin. Signs are counted likewise. A percentage is null where the mean size is within the margin. Agreement between methods doesn't show that they're right.", "quantities": [{"quantity": "Si 2p3/2 binding energy from the clean face's vacuum level, in eV", "methods_and_checks": ["Plane-wave PAW DFT in VASP 6.6.1, as the difference of total energies with and without a core hole, corrected on a surface for the hole's periodic images. Each functional takes the same structure, which r²SCAN+rVV10 in our DFT code relaxed, mostly from a learned potential's proposal. Each element's binding energies are tied to one measured line, so the functionals' agreement on their size shows little, and it's their changes between members that test them. The runs have a frozen core, and on our test molecules r²SCAN's 2p shifts of Al, Si, P and S were on average 6 to 7% larger than all-electron PySCF's, by up to 0.6 eV, and some metals' were off by as large a share or more. A small shift whose initial- and final-state parts nearly cancel can be off by a larger one. A member with unlike atoms of an element gives the sort that its note names. Unless the quantity names an element, that atom can be of another element from one member to the next, as the one that binds comes first. Outside metals each face has its own zero, its vacuum level, so a change of binding energy between faces includes that of their potentials, and spectra wouldn't show it as it stands. Members can differ in their site and coverage, and their own records have the known errors."], "members": [{"member": "bare Si(100), with buckled dimers (p(2×2))", "note": "2p3/2 of Si in ClH2Si, bonded to 2 H and Cl, and to Si of the surface; its sort is unchecked against measurements", "r²SCAN": 106.03, "HSE06": 106.06, "PBEsol": 105.91}, {"member": "bare Si₀.₅Ge₀.₅(100), with buckled dimers (p(2×2))", "note": "2p3/2 of Si in ClH2Si, bonded to 2 H and Cl, and to Ge of the surface; its sort is unchecked against measurements", "r²SCAN": 105.95, "HSE06": 105.96, "PBEsol": 105.83}, {"member": "bare Ge(100), with buckled dimers (p(2×2))", "note": "2p3/2 of Si in ClH2Si, bonded to 2 H and Cl, and to Ge of the surface; its sort is unchecked against measurements", "r²SCAN": 105.74, "HSE06": 105.75, "PBEsol": 105.63}], "agreement": {"margin": 0.1, "all methods": {"on_each_member's_sign": {"agree": 3, "disagree": 0}, "on_each_pair's_order": {"agree": 2, "disagree": 0, "too_close_to_tell": 1}}, "HSE06 against r²SCAN": {"on_each_member's_sign": {"agree": 3, "disagree": 0}, "on_each_pair's_order": {"agree": 2, "disagree": 0, "too_close_to_tell": 1}, "mean_difference": 0.0167, "mean_absolute_difference_as_percent_of_the_mean_size": 0.0, "mean_absolute_difference_in_changes_between_members_as_percent_of_their_mean_size": 6.9}, "PBEsol against r²SCAN": {"on_each_member's_sign": {"agree": 3, "disagree": 0}, "on_each_pair's_order": {"agree": 2, "disagree": 0, "too_close_to_tell": 1}, "mean_difference": -0.117, "mean_absolute_difference_as_percent_of_the_mean_size": 0.1, "mean_absolute_difference_in_changes_between_members_as_percent_of_their_mean_size": 3.4}}}, {"quantity": "shift from free SiH2Cl2's Si bonded to 2 H and 2 Cl, in eV", "methods_and_checks": ["Plane-wave PAW DFT in VASP 6.6.1, as the difference of total energies with and without a core hole, corrected on a surface for the hole's periodic images. Each functional takes the same structure, which r²SCAN+rVV10 in our DFT code relaxed, mostly from a learned potential's proposal. Each element's binding energies are tied to one measured line, so the functionals' agreement on their size shows little, and it's their changes between members that test them. The runs have a frozen core, and on our test molecules r²SCAN's 2p shifts of Al, Si, P and S were on average 6 to 7% larger than all-electron PySCF's, by up to 0.6 eV, and some metals' were off by as large a share or more. A small shift whose initial- and final-state parts nearly cancel can be off by a larger one. A member with unlike atoms of an element gives the sort that its note names. Unless the quantity names an element, that atom can be of another element from one member to the next, as the one that binds comes first. Outside metals each face has its own zero, its vacuum level, so a change of binding energy between faces includes that of their potentials, and spectra wouldn't show it as it stands. Members can differ in their site and coverage, and their own records have the known errors."], "members": [{"member": "bare Si(100), with buckled dimers (p(2×2))", "note": "2p3/2 of Si in ClH2Si, bonded to 2 H and Cl, and to Si of the surface; counted from free SiH2Cl2's Si bonded to 2 H and 2 Cl; its sort is unchecked against measurements", "r²SCAN": -2.82, "HSE06": -2.83, "PBEsol": -2.82}, {"member": "bare Si₀.₅Ge₀.₅(100), with buckled dimers (p(2×2))", "note": "2p3/2 of Si in ClH2Si, bonded to 2 H and Cl, and to Ge of the surface; counted from free SiH2Cl2's Si bonded to 2 H and 2 Cl; its sort is unchecked against measurements", "r²SCAN": -2.9, "HSE06": -2.92, "PBEsol": -2.91}, {"member": "bare Ge(100), with buckled dimers (p(2×2))", "note": "2p3/2 of Si in ClH2Si, bonded to 2 H and Cl, and to Ge of the surface; counted from free SiH2Cl2's Si bonded to 2 H and 2 Cl; its sort is unchecked against measurements", "r²SCAN": -3.11, "HSE06": -3.13, "PBEsol": -3.11}], "agreement": {"margin": 0.1, "all methods": {"on_each_member's_sign": {"agree": 3, "disagree": 0}, "on_each_pair's_order": {"agree": 2, "disagree": 0, "too_close_to_tell": 1}}, "HSE06 against r²SCAN": {"on_each_member's_sign": {"agree": 3, "disagree": 0}, "on_each_pair's_order": {"agree": 2, "disagree": 0, "too_close_to_tell": 1}, "mean_difference": -0.0167, "mean_absolute_difference_as_percent_of_the_mean_size": 0.6, "mean_absolute_difference_in_changes_between_members_as_percent_of_their_mean_size": 3.4}, "PBEsol against r²SCAN": {"on_each_member's_sign": {"agree": 3, "disagree": 0}, "on_each_pair's_order": {"agree": 2, "disagree": 0, "too_close_to_tell": 1}, "mean_difference": -0.00333, "mean_absolute_difference_as_percent_of_the_mean_size": 0.1, "mean_absolute_difference_in_changes_between_members_as_percent_of_their_mean_size": 3.4}}}, {"quantity": "Cl 2p3/2 binding energy from the clean face's vacuum level, in eV", "methods_and_checks": ["Plane-wave PAW DFT in VASP 6.6.1, as the difference of total energies with and without a core hole, corrected on a surface for the hole's periodic images. Each functional takes the same structure, which r²SCAN+rVV10 in our DFT code relaxed, mostly from a learned potential's proposal. Each element's binding energies are tied to one measured line, so the functionals' agreement on their size shows little, and it's their changes between members that test them. The runs have a frozen core, and on our test molecules r²SCAN's 2p shifts of Al, Si, P and S were on average 6 to 7% larger than all-electron PySCF's, by up to 0.6 eV, and some metals' were off by as large a share or more. A small shift whose initial- and final-state parts nearly cancel can be off by a larger one. A member with unlike atoms of an element gives the sort that its note names. Unless the quantity names an element, that atom can be of another element from one member to the next, as the one that binds comes first. Outside metals each face has its own zero, its vacuum level, so a change of binding energy between faces includes that of their potentials, and spectra wouldn't show it as it stands. Members can differ in their site and coverage, and their own records have the known errors."], "members": [{"member": "bare Si(100), with buckled dimers (p(2×2))", "note": "2p3/2 of Cl, bonded to Si of the surface; its sort is unchecked against measurements", "r²SCAN": 204.06, "HSE06": 204.0, "PBEsol": 203.99}, {"member": "bare Si₀.₅Ge₀.₅(100), with buckled dimers (p(2×2))", "note": "2p3/2 of Cl, bonded to Si of the surface; its sort is unchecked against measurements", "r²SCAN": 203.94, "HSE06": 203.86, "PBEsol": 203.87}, {"member": "bare Ge(100), with buckled dimers (p(2×2))", "note": "2p3/2 of Cl, bonded to Ge of the surface; its sort is unchecked against measurements", "r²SCAN": 203.12, "HSE06": 203.07, "PBEsol": 203.1}], "agreement": {"margin": 0.1, "all methods": {"on_each_member's_sign": {"agree": 3, "disagree": 0}, "on_each_pair's_order": {"agree": 3, "disagree": 0}}, "HSE06 against r²SCAN": {"on_each_member's_sign": {"agree": 3, "disagree": 0}, "on_each_pair's_order": {"agree": 3, "disagree": 0}, "mean_difference": -0.0633, "mean_absolute_difference_as_percent_of_the_mean_size": 0.0, "mean_absolute_difference_in_changes_between_members_as_percent_of_their_mean_size": 3.2}, "PBEsol against r²SCAN": {"on_each_member's_sign": {"agree": 3, "disagree": 0}, "on_each_pair's_order": {"agree": 3, "disagree": 0}, "mean_difference": -0.0533, "mean_absolute_difference_as_percent_of_the_mean_size": 0.0, "mean_absolute_difference_in_changes_between_members_as_percent_of_their_mean_size": 5.3}}}, {"quantity": "shift from free SiH2Cl2's Cl bonded to Si, in eV", "methods_and_checks": ["Plane-wave PAW DFT in VASP 6.6.1, as the difference of total energies with and without a core hole, corrected on a surface for the hole's periodic images. Each functional takes the same structure, which r²SCAN+rVV10 in our DFT code relaxed, mostly from a learned potential's proposal. Each element's binding energies are tied to one measured line, so the functionals' agreement on their size shows little, and it's their changes between members that test them. The runs have a frozen core, and on our test molecules r²SCAN's 2p shifts of Al, Si, P and S were on average 6 to 7% larger than all-electron PySCF's, by up to 0.6 eV, and some metals' were off by as large a share or more. A small shift whose initial- and final-state parts nearly cancel can be off by a larger one. A member with unlike atoms of an element gives the sort that its note names. Unless the quantity names an element, that atom can be of another element from one member to the next, as the one that binds comes first. Outside metals each face has its own zero, its vacuum level, so a change of binding energy between faces includes that of their potentials, and spectra wouldn't show it as it stands. Members can differ in their site and coverage, and their own records have the known errors."], "members": [{"member": "bare Si(100), with buckled dimers (p(2×2))", "note": "2p3/2 of Cl, bonded to Si of the surface; counted from free SiH2Cl2's Cl bonded to Si; its sort is unchecked against measurements", "r²SCAN": -2.4, "HSE06": -2.44, "PBEsol": -2.46}, {"member": "bare Si₀.₅Ge₀.₅(100), with buckled dimers (p(2×2))", "note": "2p3/2 of Cl, bonded to Si of the surface; counted from free SiH2Cl2's Cl bonded to Si; its sort is unchecked against measurements", "r²SCAN": -2.52, "HSE06": -2.57, "PBEsol": -2.59}, {"member": "bare Ge(100), with buckled dimers (p(2×2))", "note": "2p3/2 of Cl, bonded to Ge of the surface; counted from free SiH2Cl2's Cl bonded to Si; its sort is unchecked against measurements", "r²SCAN": -3.33, "HSE06": -3.36, "PBEsol": -3.36}], "agreement": {"margin": 0.1, "all methods": {"on_each_member's_sign": {"agree": 3, "disagree": 0}, "on_each_pair's_order": {"agree": 3, "disagree": 0}}, "HSE06 against r²SCAN": {"on_each_member's_sign": {"agree": 3, "disagree": 0}, "on_each_pair's_order": {"agree": 3, "disagree": 0}, "mean_difference": -0.04, "mean_absolute_difference_as_percent_of_the_mean_size": 1.5, "mean_absolute_difference_in_changes_between_members_as_percent_of_their_mean_size": 2.2}, "PBEsol against r²SCAN": {"on_each_member's_sign": {"agree": 3, "disagree": 0}, "on_each_pair's_order": {"agree": 3, "disagree": 0}, "mean_difference": -0.0533, "mean_absolute_difference_as_percent_of_the_mean_size": 1.9, "mean_absolute_difference_in_changes_between_members_as_percent_of_their_mean_size": 4.3}}}, {"quantity": "shift from the substrate's own line, of a surface atom that the species has changed, in eV", "methods_and_checks": ["Plane-wave PAW DFT in VASP 6.6.1, as the difference of total energies with and without a core hole, corrected on a surface for the hole's periodic images. Each functional takes the same structure, which r²SCAN+rVV10 in our DFT code relaxed, mostly from a learned potential's proposal. Each element's binding energies are tied to one measured line, so the functionals' agreement on their size shows little, and it's their changes between members that test them. The runs have a frozen core, and on our test molecules r²SCAN's 2p shifts of Al, Si, P and S were on average 6 to 7% larger than all-electron PySCF's, by up to 0.6 eV, and some metals' were off by as large a share or more. A small shift whose initial- and final-state parts nearly cancel can be off by a larger one. A member with unlike atoms of an element gives the sort that its note names. Unless the quantity names an element, that atom can be of another element from one member to the next, as the one that binds comes first. Outside metals each face has its own zero, its vacuum level, so a change of binding energy between faces includes that of their potentials, and spectra wouldn't show it as it stands. Members can differ in their site and coverage, and their own records have the known errors."], "members": [{"member": "bare Si(100), with buckled dimers (p(2×2))", "note": "2p3/2 of surface Si bonded to 3 Si, and to Cl of the species; its sort is unchecked against measurements", "r²SCAN": 0.86, "HSE06": 0.87, "PBEsol": 0.78}, {"member": "bare Si₀.₅Ge₀.₅(100), with buckled dimers (p(2×2))", "note": "3d5/2 of surface Ge bonded to 3 Si, and to Si of the species; its sort is unchecked against measurements", "r²SCAN": 0.14, "HSE06": 0.17, "PBEsol": 0.13}, {"member": "bare Ge(100), with buckled dimers (p(2×2))", "note": "3d5/2 of surface Ge bonded to 3 Ge, and to Cl of the species; its sort is unchecked against measurements", "r²SCAN": 0.49, "HSE06": 0.52, "PBEsol": 0.44}], "agreement": {"margin": 0.1, "all methods": {"on_each_member's_sign": {"agree": 3, "disagree": 0}, "on_each_pair's_order": {"agree": 3, "disagree": 0}}, "HSE06 against r²SCAN": {"on_each_member's_sign": {"agree": 3, "disagree": 0}, "on_each_pair's_order": {"agree": 3, "disagree": 0}, "mean_difference": 0.0233, "mean_absolute_difference_as_percent_of_the_mean_size": 4.7, "mean_absolute_difference_in_changes_between_members_as_percent_of_their_mean_size": 2.8}, "PBEsol against r²SCAN": {"on_each_member's_sign": {"agree": 3, "disagree": 0}, "on_each_pair's_order": {"agree": 3, "disagree": 0}, "mean_difference": -0.0467, "mean_absolute_difference_as_percent_of_the_mean_size": 9.4, "mean_absolute_difference_in_changes_between_members_as_percent_of_their_mean_size": 9.7}}}]}